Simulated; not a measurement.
{"formula": "La2Ni2O5", "space_group": "C2/c", "property": "a calculation that gave no result", "of": {"calculation": "a slab", "settings": {"faces": 3, "most_electrons": 3000, "hybrid_electrons": 1650, "states": true, "thickness": 12, "hybrid": true}, "face": "(1 1 0)", "cut": "2 of 2"}, "method": {"name": "a slab, for the crystal as relaxed in r²SCAN+U (U = 2.4 eV on Ni)", "program": "dft"}, "notes": ["The remaining notes are on the crystal's structure and ground state.", "In our tests on oxides of divalent Mn or Ni, the gap in r²SCAN with a U was mostly too narrow, by up to 1.8 eV.", "r²SCAN+U can choose the wrong magnetic order, or give one to a crystal that really has none."], "caution": "The crystal's structure or ground state is in some doubt; see the notes after the results.", "structure": {"cell": {"a": 7.837, "b": 7.804, "c": 7.514, "beta": 94.45}, "sites": [["La", "8f", 0.2483, 0.2381, 0.2492], ["Ni", "4a", 0, 0, 0], ["Ni", "4b", 0, 0.5, 0], ["O", "4e", 0, 0.5563, 0.25], ["O", "8f", 0.0315, 0.2329, 0.456], ["O", "8f", 0.2317, 0.0363, 0.9753]], "relaxed_in": "r²SCAN+U (U = 2.4 eV on Ni)", "starting_structure": "a calculated one from the Materials Project"}, "ground_state": {"method": "r²SCAN+U", "program": "dft", "energy_above_hull_meV_per_atom": 91, "magnetic_order": "antiferromagnetic"}, "notes_on_the_results": {"notes": ["The slab of (1 1 0) gave no values. A run needed more time or memory than it was given.", "The remaining notes are on the crystal's structure and ground state.", "Another structure of this formula, one from the Materials Project in space group Ima2, lies 15 meV per atom below the crystal."]}, "run_times": {"this_calculation": ["The learned potential PET-OMat, first guess at the structure, which DFT may not use (18 atoms): 10 s on 4 vCPUs (AMD EPYC).", "The learned potential PET-OMat, screening and relaxations of candidate slabs, 4 runs (at most 96 atoms): from 86 s (1 face) to 6.1 min (14 faces) on 16 vCPUs (AMD EPYC), summing to 14 min.", "r²SCAN+U single point, 4 runs (108 atoms, spin-polarised, cell with vacuum): from 9.1 min (6 k-points) to 3.2 h (9 k-points) on 32 vCPUs, summing to 4.2 h.", "r²SCAN+U single point, 10 runs (spin-polarised): from 28 s (18 atoms, 54 k-points) to 14 min (72 atoms, 8 k-points, cell with vacuum) on 16 vCPUs (AMD EPYC), summing to 61 min.", "r²SCAN+U relaxation in a fixed cell, with its SCF unconverged, 3 runs (72 atoms, spin-polarised, cell with vacuum): from 10 min (4 k-points) to 26 min (6 k-points) on 16 vCPUs (AMD EPYC), summing to 51 min.", "r²SCAN+U relaxation in a fixed cell, 3 runs (6 k-points, spin-polarised, cell with vacuum): from 41 min (108 atoms, 5 steps) to 99 min (72 atoms, 9 steps) on 32 vCPUs (AMD EPYC), summing to 3.4 h.", "r²SCAN+U relaxation in a fixed cell, 4 runs (spin-polarised): from 2.7 min (18 atoms, 54 k-points, 5 steps) to 4.5 h (108 atoms, 6 k-points, cell with vacuum, 9 steps) on 16 vCPUs (AMD EPYC), summing to 5.4 h.", "r²SCAN+U single point with band energies, 2 runs (108 atoms, spin-polarised, cell with vacuum): 39 min (6 k-points, bands at 17 k-points) and 51 min (8 k-points, bands at 22 k-points) on 32 vCPUs (Intel Xeon).", "r²SCAN+U single point with band energies (18 atoms, 32 k-points, bands at 1 k-point, spin-polarised): 45 s on 4 vCPUs (AMD EPYC).", "HSE06 single point (18 atoms, 32 k-points, spin-polarised): 5.6 min on 16 vCPUs (AMD EPYC).", "HSE06 single point, 2 runs (72 atoms, spin-polarised, cell with vacuum): 3.5 h (4 k-points) and 8.2 h (6 k-points) on 32 vCPUs (AMD EPYC).", "r²SCAN+U single point, with its SCF unconverged, 3 runs (spin-polarised, cell with vacuum): from 45 min (108 atoms, 9 k-points) to 2.2 h (54 atoms, 80 k-points) on 32 vCPUs (AMD EPYC), summing to 4.0 h.", "r²SCAN+U single point, out of memory (54 atoms, 80 k-points, spin-polarised, cell with vacuum): 9 s on 32 vCPUs (AMD EPYC).", "r²SCAN+U relaxation in a fixed cell, unfinished (72 atoms, 4 k-points, spin-polarised, cell with vacuum): 5.0 h on 32 vCPUs (AMD EPYC).", "Together these used 1078 vCPU-hours."]}}